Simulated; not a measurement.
{"formula": "GaCr4Se8", "space_group": "F-43m", "property": "phonon spectrum", "method": {"name": "harmonic phonons by finite displacements in r²SCAN", "program": "The DFT code for the forces and phonopy 4.13 for the interpolation, with our own scripts for the force constants and sums", "known_error": "In our tests on crystals that r²SCAN makes magnetic metals, the highest optical frequency at Γ, without any longitudinal shift, was typically 4% from the measured one and at worst 19% (12 crystals), but it gave a stable ferromagnet (hcp Co) a large imaginary mode in two programs."}, "notes": ["The force constants are from frozen waves at 3 distinct wavevectors, on a superlattice that is at least 14 Å across.", "The electrons are smeared by 0.15 eV, which weakens any anomaly that comes from the Fermi surface.", "The sums over the modes are given whether or not the crystal survives to each temperature, and leave out anharmonicity, thermal expansion, the electrons' part and the spins' part.", "The k-points can move a metal's low modes far: in our tests a denser mesh raised one by half in one metal, and made a large imaginary one real in another.", "An instability that the Fermi surface causes between the calculated wavevectors could be missed, as could a weak one to a uniform strain.", "The Debye temperature is that of a Debye spectrum with the same mean frequency, and can lie far from the usual one, which rests on the sound waves.", "The dispersion's lines are in the reciprocal axes of the conventional cell, and run from Γ up to the wave that doubles the primitive cell. A point with * is interpolated, which is least sure for the lowest branches, and can make a real mode imaginary.", "The remaining notes are on the crystal's structure and ground state.", "Without a U, r²SCAN can turn an insulating sulfide or selenide with moments into a metal, as r²SCAN did GaV₄S₈ in our tests, though most such metals had no gap in HSE06 either.", "r²SCAN can give a metal moments that are too large, or that the real one lacks, and can choose the wrong order."], "values": {"has_imaginary_modes": false, "highest_frequency_cm-1": 283, "optical_frequencies_at_gamma_cm-1": [85, 85, 85, 93, 93, 93, 122, 122, 122, 135, 135, 138, 138, 138, 147, 147, 172, 175, 175, 175, 213, 213, 221, 224, 224, 224, 229, 229, 229, 239, 239, 239, 273, 273, 273, 283], "frequencies_at_zone_boundary_cm-1": {"X": [40, 40, 65, 65, 78, 94, 94, 101, 106, 116, 121, 123, 123, 131, 132, 144, 145, 153, 153, 165, 166, 166, 172, 198, 219, 220, 226, 226, 233, 233, 234, 236, 236, 238, 251, 259, 259, 260, 278], "L": [46, 46, 64, 64, 70, 85, 86, 86, 106, 114, 114, 116, 141, 141, 144, 145, 148, 148, 154, 154, 168, 168, 173, 198, 216, 216, 220, 227, 227, 233, 233, 235, 235, 245, 250, 259, 259, 273, 278]}, "dispersion_cm-1": {"(ζ, 0, 0)": {"ζ = 0": [0, 0, 0, 85, 85, 85, 93, 93, 93, 122, 122, 122, 135, 135, 138, 138, 138, 147, 147, 172, 175, 175, 175, 213, 213, 221, 224, 224, 224, 229, 229, 229, 239, 239, 239, 273, 273, 273, 283], "ζ = 1/2*": [27, 27, 56, 78, 78, 90, 90, 97, 99, 101, 124, 124, 127, 138, 143, 146, 146, 146, 152, 161, 170, 170, 176, 206, 214, 218, 224, 225, 225, 231, 231, 238, 238, 238, 245, 267, 267, 268, 280], "ζ = 1": [40, 40, 65, 65, 78, 94, 94, 101, 106, 116, 121, 123, 123, 131, 132, 144, 145, 153, 153, 165, 166, 166, 172, 198, 219, 220, 226, 226, 233, 233, 234, 236, 236, 238, 251, 259, 259, 260, 278]}, "(ζ, ζ, 0)": {"ζ = 0": [0, 0, 0, 85, 85, 85, 93, 93, 93, 122, 122, 122, 135, 135, 138, 138, 138, 147, 147, 172, 175, 175, 175, 213, 213, 221, 224, 224, 224, 229, 229, 229, 239, 239, 239, 273, 273, 273, 283], "ζ = 1/2*": [43, 44, 61, 66, 81, 85, 90, 93, 100, 107, 109, 128, 133, 138, 144, 145, 149, 152, 152, 157, 166, 168, 174, 200, 217, 218, 221, 228, 229, 231, 232, 236, 238, 243, 248, 259, 263, 269, 278], "ζ = 1": [40, 40, 65, 65, 78, 94, 94, 101, 106, 116, 121, 123, 123, 131, 132, 144, 145, 153, 153, 165, 166, 166, 172, 198, 219, 220, 226, 226, 233, 233, 234, 236, 236, 238, 251, 259, 259, 260, 278]}, "(ζ, ζ, ζ)": {"ζ = 0": [0, 0, 0, 85, 85, 85, 93, 93, 93, 122, 122, 122, 135, 135, 138, 138, 138, 147, 147, 172, 175, 175, 175, 213, 213, 221, 224, 224, 224, 229, 229, 229, 239, 239, 239, 273, 273, 273, 283], "ζ = 1/4*": [25, 25, 49, 81, 81, 89, 90, 90, 92, 115, 115, 121, 137, 137, 142, 144, 144, 152, 152, 157, 172, 172, 176, 208, 215, 215, 222, 226, 226, 230, 230, 237, 237, 239, 245, 267, 267, 272, 281], "ζ = 1/2": [46, 46, 64, 64, 70, 85, 86, 86, 106, 114, 114, 116, 141, 141, 144, 145, 148, 148, 154, 154, 168, 168, 173, 198, 216, 216, 220, 227, 227, 233, 233, 235, 235, 245, 250, 259, 259, 273, 278]}}, "density_of_states": {"bin_width_cm-1": 20, "percent_of_modes": [0, 2, 4, 6, 9, 7, 8, 14, 9, 2, 6, 19, 7, 7, 0]}, "mean_frequency_cm-1": 166, "mean_frequency_by_element_cm-1": {"Ga": 169, "Cr": 200, "Se": 149}, "debye_temperature_of_the_mean_frequency_K": 319, "widest_gap_cm-1": 20, "branch_groups": [{"branches": 23, "range_cm-1": [0, 177], "kinetic_energy_percent": {"Se": 79, "Cr": 14}}, {"branches": 16, "range_cm-1": [197, 283], "kinetic_energy_percent": {"Cr": 55, "Se": 37}}], "zero_point_energy_meV_per_atom": 31.0, "vibrational_free_energy_meV_per_atom": {"50 K": 30, "100 K": 26, "200 K": 7, "298 K": -23, "600 K": -159, "1000 K": -398}, "vibrational_entropy_J_per_K_mol_atoms": {"50 K": 3.7, "100 K": 11.6, "200 K": 24.9, "298 K": 34.0, "600 K": 50.8, "1000 K": 63.5}, "isochoric_heat_capacity_J_per_K_mol_atoms": {"50 K": 7.1, "100 K": 15.7, "200 K": 21.8, "298 K": 23.5, "600 K": 24.6, "1000 K": 24.8}, "isochoric_specific_heat_at_298_K_J_per_g_K": 0.335, "mean_on_site_force_constant_N_per_m": {"Ga": 137, "Cr": 138, "Se": 121}, "rms_displacement_along_one_axis_at_298_K_Å": {"Ga": 0.098, "Cr": 0.107, "Se": 0.102}, "rms_displacement_along_one_axis_at_0_K_Å": {"Ga": 0.043, "Cr": 0.047, "Se": 0.043}}, "structure": {"cell": {"a": 10.413}, "sites": [["Ga", "4a", 0, 0, 0], ["Cr", "16e", 0.3828, 0.3828, 0.3828], ["Se", "16e", 0.1344, 0.1344, 0.1344], ["Se", "16e", 0.6202, 0.6202, 0.6202]], "relaxed_in": "r²SCAN", "starting_structure": "a calculated one, made by putting other elements into a structure from the Materials Project or the Crystallography Open Database and relaxing it with the learned potential PET-OMat"}, "ground_state": {"method": "r²SCAN", "program": "dft", "energy_above_hull_meV_per_atom": 4, "magnetic_order": "ferromagnetic"}, "notes_on_the_results": {"notes": ["The zone's boundary is listed only where a wave doubles the cell. The softest mode there has 64% of its kinetic energy on Se and 29% on Cr, and moves the atoms mostly across the wavevector.", "The forces are those of its calculated ferromagnetic order at 0 K."]}, "run_times": {"this_property": ["r²SCAN single point (13 atoms, 128 k-points, spin-polarised): 36 s on 4 vCPUs (AMD EPYC).", "r²SCAN single point, 23 runs (spin-polarised): from 38 s (13 atoms, 128 k-points) to 1.9 min (26 atoms, 64 k-points) on 16 vCPUs (AMD EPYC), summing to 30 min.", "phonopy, phonon spectrum and thermal properties from given force constants (13 atoms): 2 s on 4 vCPUs (AMD EPYC).", "phonopy, phonon density of states from given force constants (13 atoms): 2 s on 4 vCPUs (AMD EPYC).", "phonopy, phonon dispersion from given force constants (13 atoms): 2 s on 4 vCPUs (AMD EPYC).", "Together these used 8.0 vCPU-hours."]}}